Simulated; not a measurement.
{"formula": "Ca3V5O12", "space_group": "C2/c", "property": "electric field gradients and quadrupole couplings", "method": {"name": "r²SCAN+U (U = 1 eV on V)", "program": "dft", "known_error": "In our tests on 74 crystals, none a known magnet or with a U, 83 quadrupole couplings lay typically 10% from the measured ones, but small ones can be far off, and in four salts with nearly degenerate d orbitals Fe's Mössbauer splittings were mostly 1.6 to 3 times too large."}, "notes": ["The gradients are for atoms at rest. Vzz is the tensor's principal value of largest size. A coupling is the size of eQVzz/h, for the isotope's tabulated quadrupole moment Q (Stone, IAEA, INDC(NDS)-0833, 2021). A site's number counts its element's sites in the structure's order.", "The gradients are those of the magnetic state, whose order, uneven filling of the orbitals or slight distortion can give a site a gradient or an asymmetry that the structure's symmetry forbids. Where it makes a site's atoms differ, the largest is given. An NQR line leaves out the hyperfine field of that order, which would split it.", "The remaining notes are on the crystal's structure and ground state.", "The crystal's structure is within 0.1 Å of space group R-3c.", "In our tests on oxides, the gap in r²SCAN with a U missed measured ones by 0.5 eV on average, and was about as often too wide as too narrow.", "r²SCAN+U can choose the wrong magnetic order, or give one to a crystal that really has none.", "With a U, an order of the d orbitals can distort a crystal far more than it really does."], "caution": "Some of these results are doubtful; see the notes after them.", "values": {"sites": {"Ca1": {"Vzz_1e21_V_per_m2": -2.24, "asymmetry": 0.93, "isotope": "43Ca", "quadrupole_coupling_size_MHz": 2.21, "highest_NQR_line_MHz": 0.43}, "Ca2": {"Vzz_1e21_V_per_m2": -1.72, "asymmetry": 0.66, "isotope": "43Ca", "quadrupole_coupling_size_MHz": 1.7, "highest_NQR_line_MHz": 0.347}, "Ca3": {"Vzz_1e21_V_per_m2": -1.7, "asymmetry": 0.53, "isotope": "43Ca", "quadrupole_coupling_size_MHz": 1.68, "highest_NQR_line_MHz": 0.35}, "Ca4": {"Vzz_1e21_V_per_m2": -2.12, "asymmetry": 0.94, "isotope": "43Ca", "quadrupole_coupling_size_MHz": 2.1, "highest_NQR_line_MHz": 0.406}, "V1": {"Vzz_1e21_V_per_m2": -7.37, "asymmetry": 0.27, "Vzz_axis": "at 86° to its shortest bond (to O)", "isotope": "51V", "quadrupole_coupling_size_MHz": 9.26, "highest_NQR_line_MHz": 1.97}, "V2": {"Vzz_1e21_V_per_m2": -7.33, "asymmetry": 0.24, "Vzz_axis": "towards a neighbouring O", "isotope": "51V", "quadrupole_coupling_size_MHz": 9.21, "highest_NQR_line_MHz": 1.96}, "V3": {"Vzz_1e21_V_per_m2": -7.27, "asymmetry": 0.65, "Vzz_axis": "at 74° to its shortest bond (to O)", "isotope": "51V", "quadrupole_coupling_size_MHz": 9.14, "highest_NQR_line_MHz": 1.87}, "V4": {"Vzz_1e21_V_per_m2": -7.42, "asymmetry": 0.17, "Vzz_axis": "at 83° to its shortest bond (to O)", "isotope": "51V", "quadrupole_coupling_size_MHz": 9.33, "highest_NQR_line_MHz": 1.99}, "V5": {"Vzz_1e21_V_per_m2": 3.72, "asymmetry": 0.77, "Vzz_axis": "at 55° to its shortest bond (to O)", "isotope": "51V", "quadrupole_coupling_size_MHz": 4.68, "highest_NQR_line_MHz": 0.94}, "V6": {"Vzz_1e21_V_per_m2": -3.73, "asymmetry": 0.6, "Vzz_axis": "at 58° to its shortest bond (to O)", "isotope": "51V", "quadrupole_coupling_size_MHz": 4.69, "highest_NQR_line_MHz": 0.966}, "V7": {"Vzz_1e21_V_per_m2": 4.01, "asymmetry": 0.33, "Vzz_axis": "along a", "isotope": "51V", "quadrupole_coupling_size_MHz": 5.04, "highest_NQR_line_MHz": 1.07}, "O1": {"Vzz_1e21_V_per_m2": 2.92, "asymmetry": 0.43, "isotope": "17O", "quadrupole_coupling_size_MHz": 1.8, "highest_NQR_line_MHz": 0.523}, "O2": {"Vzz_1e21_V_per_m2": 2.82, "asymmetry": 0.2, "isotope": "17O", "quadrupole_coupling_size_MHz": 1.75, "highest_NQR_line_MHz": 0.52}, "O3": {"Vzz_1e21_V_per_m2": 2.67, "asymmetry": 0.51, "isotope": "17O", "quadrupole_coupling_size_MHz": 1.65, "highest_NQR_line_MHz": 0.474}, "O4": {"Vzz_1e21_V_per_m2": 2.78, "asymmetry": 0.49, "isotope": "17O", "quadrupole_coupling_size_MHz": 1.72, "highest_NQR_line_MHz": 0.495}, "O5": {"Vzz_1e21_V_per_m2": 2.86, "asymmetry": 0.45, "isotope": "17O", "quadrupole_coupling_size_MHz": 1.77, "highest_NQR_line_MHz": 0.512}, "O6": {"Vzz_1e21_V_per_m2": 2.95, "asymmetry": 0.03, "isotope": "17O", "quadrupole_coupling_size_MHz": 1.82, "highest_NQR_line_MHz": 0.547}, "O7": {"Vzz_1e21_V_per_m2": 2.72, "asymmetry": 0.1, "isotope": "17O", "quadrupole_coupling_size_MHz": 1.68, "highest_NQR_line_MHz": 0.503}, "O8": {"Vzz_1e21_V_per_m2": 2.7, "asymmetry": 0.27, "isotope": "17O", "quadrupole_coupling_size_MHz": 1.67, "highest_NQR_line_MHz": 0.495}, "O9": {"Vzz_1e21_V_per_m2": 2.59, "asymmetry": 0.45, "isotope": "17O", "quadrupole_coupling_size_MHz": 1.61, "highest_NQR_line_MHz": 0.464}, "O10": {"Vzz_1e21_V_per_m2": 2.75, "asymmetry": 0.46, "isotope": "17O", "quadrupole_coupling_size_MHz": 1.7, "highest_NQR_line_MHz": 0.492}, "O11": {"Vzz_1e21_V_per_m2": 2.58, "asymmetry": 0.49, "isotope": "17O", "quadrupole_coupling_size_MHz": 1.59, "highest_NQR_line_MHz": 0.458}, "O12": {"Vzz_1e21_V_per_m2": 2.89, "asymmetry": 0.46, "isotope": "17O", "quadrupole_coupling_size_MHz": 1.79, "highest_NQR_line_MHz": 0.516}}}, "structure": {"cell": {"a": 12.415, "b": 17.54, "c": 10.746, "beta": 125.07}, "sites": [["Ca", "4e", 0, 0.125, 0.25], ["Ca", "4e", 0, 0.625, 0.25], ["Ca", "8f", 0.0629, 0.1877, 0.625], ["Ca", "8f", 0.1873, 0.4377, 0.3747], ["V", "4a", 0, 0, 0], ["V", "4b", 0, 0.5, 0], ["V", "4c", 0.25, 0.25, 0], ["V", "4d", 0.25, 0.25, 0.5], ["V", "8f", 0.0639, 0.3132, 0.1251], ["V", "8f", 0.1876, 0.0622, 0.8765], ["V", "8f", 0.2496, 0.126, 0.2507], ["O", "8f", 0.0088, 0.4092, 0.1197], ["O", "8f", 0.0606, 0.244, 0.4197], ["O", "8f", 0.0831, 0.1036, 0.1015], ["O", "8f", 0.0899, 0.2903, 0.9814], ["O", "8f", 0.1103, 0.0104, 0.4181], ["O", "8f", 0.1319, 0.4492, 0.6959], ["O", "8f", 0.1368, 0.0578, 0.6827], ["O", "8f", 0.1428, 0.159, 0.8816], ["O", "8f", 0.1442, 0.457, 0.9788], ["O", "8f", 0.1793, 0.3007, 0.7952], ["O", "8f", 0.2101, 0.3113, 0.3134], ["O", "8f", 0.2305, 0.149, 0.4008]], "relaxed_in": "r²SCAN+U (U = 1 eV on V)", "starting_structure": "a calculated one from the Alexandria database"}, "ground_state": {"method": "r²SCAN+U", "program": "dft", "energy_above_hull_meV_per_atom": 0, "magnetic_order": "ferromagnetic"}, "notes_on_the_results": {"notes": ["By Löwdin's projections, V1's d orbitals hold 3.25 electrons, and dxy + dx²−y² − (dxz + dyz)/2 − dz² is −0.58, with z along the axis of Vzz; V2's d orbitals hold 3.25 electrons, and dxy + dx²−y² − (dxz + dyz)/2 − dz² is −0.63, with z along the axis of Vzz; V4's d orbitals hold 3.25 electrons, and dxy + dx²−y² − (dxz + dyz)/2 − dz² is −0.61, with z along the axis of Vzz. These counts move charge from anions to cations, so they compare only between sites with like neighbours, and to about 0.03 electron. A positive imbalance makes Vzz more positive, but uneven p orbitals, which aren't counted, often outweigh it.", "Where the asymmetry is near 1, Vzz's sign and axis say little.", "The remaining notes are on the crystal's structure and ground state.", "The crystal's relaxation began in space group Ia-3d with 80 atoms in the primitive cell, and didn't keep that symmetry.", "The electrons with a U may settle in several states, and this is the lowest that a search found in this cell."]}, "run_times": {"this_property": ["r²SCAN+U single point with electric field gradients (80 atoms, 45 k-points, spin-polarised): 6.6 min on 16 vCPUs (AMD EPYC).", "r²SCAN+U single point (80 atoms, 45 k-points, spin-polarised): 8.0 min on 16 vCPUs (AMD EPYC).", "Together these used 3.9 vCPU-hours."]}}